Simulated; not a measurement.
{"film": "amorphous In–Ga–Zn oxide (In:Ga:Zn = 2:1:2)", "defect": "one added O", "series": "Added O atoms in amorphous In–Ga–Zn oxide (In:Ga:Zn = 2:1:2), from site to site", "method": "Plane-wave PAW DFT in our DFT code, at the one k-point (¼, ¼, ¼) and at the film's own fixed lattice. r²SCAN found the structures, with the middle of a smooth cutoff at 330 eV in the searches and then at 540 eV. HSE06, DD-PBE0 and HISS are single points at those structures, at 510 eV. DD-PBE0 has 1/ε∞ = 0.265 of exact exchange, by the film's calculated ε∞, and HISS is a double range-separated hybrid. An even number of electrons was relaxed without spin, and then tested for a lower magnetic state in r²SCAN, but in the hybrids only at a peroxide's saddles with a narrow gap. \"HSE06, relaxed\" is no single point, but has each structure converged again in HSE06. At each charge DFT relaxed starting structures about the site. Where a first round of those gave a form of the wanted sort, with an even number of electrons, a learned potential proposed more. The lowest form of that sort was taken, which needn't be the lowest in the cell. Where hops were searched, it then settled, step by step, into any lower minimum that it reaches with its charge kept, either over less than 0.2 eV or, if that minimum is no hop away, by a way no higher than its lowest hop. The film wasn't annealed about it. At −2 the added O is an oxide ion like the rest, and is taken to be the one that is left over when all O are matched to the perfect film's sites by the least movement. At 0 two O are bonded, as a peroxide. The first starts lay within about 3.5 Å of the chosen O, and were followed wherever they relaxed to. The charge −1, which has one hole within 4.2 Å of the added O, was searched from their forms. A single hole counts as trapped if two atoms have at least 0.45 of its spin in r²SCAN, by Hirshfeld's moments. r²SCAN tends to spread a hole, and to distort the film too little about it. It may find none where a hybrid would, and the hybrids' single points may bind one too weakly. That, or a missed form, would make the correlation energy U too low. So a hole was also relaxed in HSE06 directly, with the metals pushed back from one O near the defect, and the spin set there. It began from r²SCAN's lowest minimum, or from the form with no hole, and r²SCAN's starts may include its result. In \"HSE06, relaxed\", levels and comparisons between sites take the lower of the two forms, unless that hole went over 4.2 Å away. Where it's over 0.1 eV the lower, those comparisons leave out the other methods' values that involve this charge, as a film's means always do. They leave out those values in every method where HSE06's hole didn't stay at the defect, and r²SCAN's lies over 0.2 eV above one that spread or went elsewhere. A formation energy has the Fermi level at the same method's conduction edge, counts O from ½O₂ at rest, and has Kumagai and Oba's correction for a charge's images. A level (q/q′) is the Fermi level at which those charges' lowest forms tie. Unless they say otherwise, levels are counted from the same method's conduction edge in the perfect cell, with its atoms at rest, so a positive one is in the band. The valence edge is that cell's highest filled level, and a level under it means that the holes would rather be in the band. Two charges' forms may lie at different places, and what is calculated from both then includes the energy of that move. The edges are from a 2×2×2 mesh through Γ. Electrons that spread over more than a quarter of the atoms are the band's, and give no value. Atoms' charges and spins, lengths and harmonic wavenumbers are r²SCAN's, the last with all but the defect's own atoms held. A free energy adds the ideal gases, those atoms' modes and an O₂'s spin states, less the chosen O's three modes for each O of the film that those atoms include or replace, and no other change in the film's vibrations or edges. To see whether the glass itself had relaxed, each of r²SCAN's forms was undone and relaxed, which can miss a gain. A form one hop away wasn't, and may include one. It's the end of a hop that was recorded, and others may end lower. In, Ga and Zn count as bonded to O, F or N within 2.65, 2.35 and 2.5 Å, and to Cl within 0.35 more. Two anions are bonded within 2.1 Å, or 2.3 with Cl. A metal's count of O leaves out an added O₂. Its bond to O is broken or made if it passes that length by 0.15 Å on both sides. Coordinates are in Å from the middle of the defect's anions, or from the O that has most of a lone hole, as are a form's distances to the chosen site and to other forms. The film's change leaves out any atom that is added or taken out, with its bonds.", "film's_making": "The film is modelled by 7 cubic, periodic and stoichiometric cells of 161 atoms, with no surface and no hydrogen of their own. A learned potential cooled each from a melt, at 10 K/ps from 1,900 to 700 K, at no pressure. 1 more of this film's cells was dropped for beginning to crystallise. r²SCAN relaxed the cells to zero pressure, though a cube keeps a shear stress of about 1 GPa, and aged them: it put a vacancy (neutral, and +2) or a proton at each O, or a hydride beside each metal atom, relaxed, undid that and relaxed again, and kept any form that was over 0.04 eV lower with no O–O or metal–metal bond. A wider search can still find lower ones. A sputtered or ALD film isn't made so, and its structure may differ.", "known_errors": "At 30 sites of ten such defects in three compositions, r²SCAN's search was repeated with up to twice the starts and other random shakes. Of their 55 forms, 51 kept their energy within 0.05 eV. The other four differed by 0.3 to 0.5 eV (20 to 35% of r²SCAN's mean gap), two each way, so a search can miss a lower form. In cells four times as large, relaxed again in r²SCAN at the lower cutoff and with no new search, 55 formation energies moved by 0.13 eV, and 39 levels by 0.12 (root mean squares; both about 9% of that gap). Those of charged added O, of two holes and of two trapped electrons moved by up to 0.5. At the same structures, 16 r²SCAN levels differed in VASP by 0.04 eV, and 47 formation energies by 0.08 (root mean squares; 3 and 6% of that gap). From each method's conduction edge, 27 two-electron levels of added O, and of N, F or Cl in an O's place, lay on average 0.60 eV higher in r²SCAN than in the RPA with G₀W₀'s edge, and 0.42 higher in HSE06 (20 and 14% of G₀W₀'s gap). DD-PBE0's and HISS's differed from the RPA's by 2 and 4% of it (root mean squares).", "lab_check": "No energy or level of this defect in an amorphous film was compared with a measurement, so those and their trends with composition are unchecked. We found no sound measured energy of a peroxide of In, Ga or Zn. In crystals, the enthalpies of making Li₂O₂, SrO₂ and BaO₂ from their metals' oxides and O₂ were compared with measured ones, at 298 K and with r²SCAN's harmonic modes. HSE06's were too high by 0.29 eV for each added O (a root mean square; 49% of their size), which misses our bar of 0.2 eV, DD-PBE0's by 49%, HISS's by 41% and r²SCAN's by 27%. HSE06's changes between metals were off by 17% of the measured changes, within our bar of 50%. HSE06's gap of amorphous InGaZnO₄ is 21% under measured ones, and DD-PBE0's and HISS's are 8 to 9% over.", "cell": {"atoms": "In28 Ga14 Zn28 O91", "side_Å": 12.62, "film's_density_g/cm³": 6.03}, "site": "cell 3, site 116, an O that was chosen at random, apart from its cell's others", "cell's_gap_eV": {"r²SCAN": 1.2, "HSE06": 2.32, "DD-PBE0": 3.15, "HISS": 3.23, "HSE06, relaxed": 2.36}, "calculated_static_permittivity_in_the_correction": 13.2, "charges": [{"charge": "0", "starting_structures": "48", "it_is": "a peroxide ion", "bonds": ["O–O at 1.479 Å"], "its_anions": [{"atom": "O", "its_metals_(and_how_many_O_each_has)": "Zn at 2.00 Å (4 O), In at 2.14 Å (6 O)", "Bader_charge_e": -0.72}, {"atom": "O", "its_metals_(and_how_many_O_each_has)": "Zn at 1.93 Å (4 O), In at 2.27 Å (6 O)", "Bader_charge_e": -0.69}], "from_the_chosen_site_Å": 3.3, "film's_change": {"furthest_move": "Zn by 0.50 Å"}, "atoms_within_3.5_Å_xyz": "O -0.26 0.45 -0.52; O 0.26 -0.45 0.52; Zn 2.04 -0.54 -0.23; Zn -0.19 2.38 -0.03; In -2.28 -0.20 -0.84; In 0.20 -0.04 2.76; O -2.51 -0.04 1.21; O -0.30 2.02 1.92; O -1.36 -2.21 -1.18; O 1.99 -1.13 -2.18; O 1.10 2.50 -1.68; O -1.26 -0.02 -2.95; In -0.41 -3.17 0.45; In 0.08 -1.86 -2.67; O 2.26 -2.37 0.34; O 0.23 -2.27 2.41", "its_own_atoms'_wavenumbers_cm⁻¹": [886, 485, 470, 334, 289, 253], "formation_energy_eV": {"r²SCAN": 0.52, "HSE06": 0.65, "DD-PBE0": 0.63, "HISS": 0.47, "HSE06, relaxed": 0.64}, "to_add_for_a_free_energy_eV": {"against": "0.2 bar of O₂"}}, {"charge": "−1", "starting_structures": "24, of which 12 trapped their charge on other atoms and 7 spread the hole over many atoms", "its_anions": [{"atom": "O", "its_metals_(and_how_many_O_each_has)": "Zn at 1.92 Å (4 O), In at 2.15 Å (6 O), In at 2.53 Å (7 O)", "Bader_charge_e": -0.84, "spin": 0.69}], "atoms_with_at_least_0.1_of_the_hole's_spin": [{"atom": "O", "its_metals_(and_how_many_O_each_has)": "Zn at 1.92 Å (4 O), In at 2.15 Å (6 O), In at 2.53 Å (7 O)", "Bader_charge_e": -0.84, "spin": 0.69, "is_the_defect's_own_atom": true}, {"atom": "O", "its_metals_(and_how_many_O_each_has)": "Zn at 1.90 Å (3 O), In at 2.12 Å (5 O), In at 2.15 Å (6 O)", "Bader_charge_e": -1.21, "spin": 0.13, "from_the_first_Å": 2.36, "is_the_defect's_own_atom": false}, {"atom": "O", "its_metals_(and_how_many_O_each_has)": "In at 2.11 Å (5 O), In at 2.26 Å (7 O), In at 2.29 Å (6 O), In at 2.31 Å (6 O)", "Bader_charge_e": -1.25, "spin": 0.11, "from_the_first_Å": 2.45, "is_the_defect's_own_atom": false}], "from_the_chosen_site_Å": 4.11, "film's_change": {"furthest_move": "O by 0.72 Å", "move_over_0.5_Å": "1 O and 1 Zn", "bonds_broken": "2 Zn–O", "bonds_made": "1 In–O"}, "atoms_within_3.5_Å_xyz": "O 0.00 0.00 0.00; Zn 1.55 0.23 -1.11; In 0.07 0.57 2.07; O -0.51 1.53 -1.73; O 0.13 -1.72 1.75; In -0.46 -2.47 -0.30; O 1.92 -1.72 -0.47; O -2.78 0.68 0.33; O -1.45 -1.58 -1.93; In -2.35 0.41 -1.66; O -0.51 2.66 1.27; Zn -0.89 2.98 -0.56; O 2.21 1.13 2.07; O 1.72 -0.47 -2.99", "formation_energy_eV": {"r²SCAN": 0.57, "HSE06": 0.74, "DD-PBE0": 0.35, "HISS": 0.07, "HSE06, relaxed": 0.71}, "of_which_the_images'_correction_in_r²SCAN_eV": 0.1, "the_hole_as_it_relaxed_in_HSE06_directly,_with_that_method's_lengths_and_spins": {"its_anions": [{"atom": "O", "its_metals_(and_how_many_O_each_has)": "Zn at 1.92 Å (4 O), In at 2.15 Å (6 O)", "spin": 0.76}], "atoms_with_at_least_0.1_of_the_hole's_spin": [{"atom": "O", "its_metals_(and_how_many_O_each_has)": "Zn at 1.92 Å (4 O), In at 2.15 Å (6 O)", "spin": 0.76, "is_the_defect's_own_atom": true}, {"atom": "O", "its_metals_(and_how_many_O_each_has)": "Zn at 1.89 Å (3 O), In at 2.09 Å (6 O), In at 2.11 Å (5 O)", "spin": 0.11, "from_the_first_Å": 2.35, "is_the_defect's_own_atom": false}], "from_the_chosen_site_Å": 4.13, "from_the_other_charges'_forms_Å": {"0": 1.0, "−2": 4.6}, "film's_change": {"furthest_move": "Zn by 0.57 Å", "move_over_0.5_Å": "1 Zn and 1 O", "bonds_broken": "1 Zn–O"}, "formation_energy_eV": {"HSE06, relaxed": 0.71}}}, {"charge": "−2", "starting_structures": "39", "it_is": "an oxide ion", "its_anions": [{"atom": "O", "its_metals_(and_how_many_O_each_has)": "Ga at 1.87 Å (5 O), Zn at 1.91 Å (5 O), Zn at 2.09 Å (5 O), In at 2.15 Å (5 O)", "Bader_charge_e": -1.31}], "from_the_chosen_site_Å": 6.9, "film's_change": {"furthest_move": "O by 1.19 Å", "move_over_0.5_Å": "3 O, 2 Zn and 1 In", "bonds_broken": "1 In–O and 5 Zn–O", "bonds_made": "2 In–O and 2 Zn–O"}, "atoms_within_3.5_Å_xyz": "O 0.00 0.00 0.00; Ga -0.54 1.46 1.04; Zn 1.79 -0.63 0.21; Zn -0.20 1.06 -1.79; In -0.90 -1.88 -0.51; O 0.18 2.51 -0.44; O -0.93 0.14 2.44; O -1.75 -0.48 -1.97; O 1.18 -2.19 -1.06; O -0.19 -2.77 1.27; O -2.39 1.79 0.81; O 2.93 1.13 0.18; O 1.29 0.47 -2.83; O 2.25 -0.92 2.12; Zn -1.10 -1.86 2.62; Zn -2.90 1.39 -1.10; Zn 2.05 -1.23 -2.49", "its_own_atoms'_wavenumbers_cm⁻¹": [637, 486, 405], "highest_filled_Kohn–Sham_level,_where_it's_over_the_valence_edge_and_lies_at_the_defect,_from_the_conduction_edge_eV": {"r²SCAN": -0.71, "HSE06": -1.78, "DD-PBE0": -2.61, "HISS": -2.67, "HSE06, relaxed": -1.8}, "formation_energy_eV": {"r²SCAN": -0.37, "HSE06": -0.51, "DD-PBE0": -1.25, "HISS": -1.53, "HSE06, relaxed": -0.59}, "of_which_the_images'_correction_in_r²SCAN_eV": 0.31, "to_add_for_a_free_energy_eV": {"against": "0.2 bar of O₂"}}], "between_the_charges'_forms_in_r²SCAN_Å": {"0 and −1": 1.0, "0 and −2": 4.8, "−1 and −2": 4.6}, "levels_from_the_conduction_edge_eV": {"(0/−2)": {"r²SCAN": -0.45, "HSE06": -0.58, "DD-PBE0": -0.94, "HISS": -1.0, "HSE06, relaxed": -0.61}, "(0/−1)": {"r²SCAN": 0.04, "HSE06": 0.09, "DD-PBE0": -0.28, "HISS": -0.39, "HSE06, relaxed": 0.07}, "(−1/−2)": {"r²SCAN": -0.93, "HSE06": -1.25, "DD-PBE0": -1.6, "HISS": -1.6, "HSE06, relaxed": -1.29}}, "those_levels_over_the_valence_edge_eV": {"(0/−2)": {"r²SCAN": 0.76, "HSE06": 1.74, "DD-PBE0": 2.21, "HISS": 2.24, "HSE06, relaxed": 1.75}, "(0/−1)": {"r²SCAN": 1.24, "HSE06": 2.41, "DD-PBE0": 2.87, "HISS": 2.84, "HSE06, relaxed": 2.43}, "(−1/−2)": {"r²SCAN": 0.27, "HSE06": 1.07, "DD-PBE0": 1.55, "HISS": 1.63, "HSE06, relaxed": 1.07}}, "correlation_energy_U,_the_second_electron's_level_less_the_first's_eV": {"r²SCAN": -0.97, "HSE06": -1.34, "DD-PBE0": -1.32, "HISS": -1.21, "HSE06, relaxed": -1.36}, "stablest_of_these_charges_at_the_conduction_edge,_before_any_hop": {"r²SCAN": "−2", "HSE06": "−2", "DD-PBE0": "−2", "HISS": "−2", "HSE06, relaxed": "−2"}, "those_methods_agree_on_it": true, "notes": ["At charge −2, this is the form into which it settled while its hops were searched, 0.42 eV under the first search's lowest in r²SCAN.", "At charge −2, the film doesn't go back once the defect is undone, but in r²SCAN stays 0.42 eV over where it began."], "note_on_the_runs": "A run of rough relaxations has up to four, with the time of all and the steps of the longest.", "run_times": ["rough r²SCAN relaxations of a search, in our DFT code, 56 runs (161 to 162 atoms): 141 to 1,508 s each on 4 vCPUs (AMD EPYC, AMD EPYC 9755, Intel Xeon).", "relaxations with a learned potential, and not DFT, 2 runs (162 atoms): 7 s each on one shared H100.", "r²SCAN relaxation and single point, in our DFT code, 9 runs (161 to 162 atoms): 136 to 528 s each on 8 vCPUs (AMD EPYC, AMD EPYC 9755, Intel Xeon).", "single points in HSE06, DD-PBE0, HISS, with the search for lower states, in our DFT code, 4 runs (162 atoms): 37 to 100 s each on one H100.", "HSE06 relaxation and single point, in our DFT code, 6 runs (162 atoms): 21 to 62 s each on one H100.", "r²SCAN force constants by finite differences, in our DFT code, 4 runs (161 to 162 atoms): 192 to 541 s each on 8 vCPUs (AMD EPYC, Intel Xeon).", "the molecule O₂ in each method, in our DFT code (2 atoms): 48 s on one H200.", "rough r²SCAN relaxations of a search, in our DFT code (161 atoms): 42 s on 8 vCPUs (AMD EPYC).", "single points in HSE06, DD-PBE0, HISS, with the search for lower states, in our DFT code (161 atoms): 58 s on one H200.", "HSE06 relaxation and single point, in our DFT code (161 atoms): 19 s on one H200.", "single points in r²SCAN, HSE06, DD-PBE0, HISS, with the search for lower states, in our DFT code (161 atoms): 119 s on one H200.", "single points in HSE06, with the search for lower states, in our DFT code (161 atoms): 34 s on one H200."]}